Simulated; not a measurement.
{"property": "XPS core-level shifts at a defect", "host": "bixbyite In₂O₃", "formula": "In2O3", "space_group": "Ia-3", "defect": "Ga on a site of In next to Hf on a site of In", "symbol": "Ga_In–Hf_In(+1)", "charge": 1, "series": ["Core-level shifts of Ga in bixbyite In₂O₃", "Core-level shifts of Hf in bixbyite In₂O₃", "Core-level shifts of the host's atoms around a guest on a site of In next to Hf on a site of In in bixbyite In₂O₃"], "method": "Every value is calculated by DFT, and not measured, in the plane-wave PAW program VASP 6.6.1. The cell has 160 sites, on a lattice from r²SCAN in our DFT code, with one mean-value k-point, a cutoff of 410 eV, a finer grid for the density than usual and the PAW files Ga_d_GW, Hf_sv_GW, In_d and O. The start is the lowest state of this charge in an earlier search of many sites, shapes and spins, in r²SCAN and HSE06. Its relaxation is in the meta-GGA r²SCAN, as a closed shell. That state's bonds, charges and core levels are used to choose at most three atoms, within 5.5 Å of the defect. On that structure, r²SCAN, the screened hybrid HSE06 and the GGA PBEsol give each one's binding energy as the difference of two total energies (ΔSCF), without and with a whole core hole. Its electron leaves the cell, the valence electrons relax, and the atoms and the other core electrons are held. The hole has no spin, and there is no spin–orbit coupling. Such an energy holds a constant of the PAW file, so only its shift is given, from a reference in the same supercell. Our own code aligns each cell with the perfect one by its far atoms' core levels, and takes out the potential of a charged defect's images, as Kumagai and Oba's point charges (Phys. Rev. B 89, 195205) in the crystal's calculated static permittivity. Bader charges are from critic2, with the smooth valence density summed in the whole density's basins, so they can differ from all-electron ones. The warm-ups start from neutral atoms' density, which in a charged cell draws a harmless warning from VASP's mixer (BRMIX).", "definitions": "A positive shift is to a higher binding energy. It's that between two peaks of one sample, with one Fermi level, in the limit of few defects. A defect that moves the Fermi level also moves all the peaks together, which isn't counted. A charged defect's own potential is counted, with no screening by free carriers or by a nearby defect of the other sign. The initial-state part is from the Kohn–Sham core level in the ground state, and the screening part is the rest, which is negative where the electrons screen the hole better than at the reference. The final state is the one that an SCF with a closed shell reached, and there are no satellites, widths or intensities. Few atoms lie beside a dilute defect, so a shift doesn't show that its peak could be seen. A small v is a vacancy.", "lab_check": "This method missed its lab check, whose mark was a mean miss of 25%. On 36 shifts of a host's atom with one or two known bonds changed, r²SCAN's mean miss was 0.63 eV, or 56% of the measured shifts' mean size (59% in HSE06 and 52% in PBEsol). Of the 34 that were measured at 0.3 eV or more, it gave 33 the right sign and 1 almost no shift, but it gave the smaller shift of Si–H in silicon the wrong sign. All are lines of O, C, Si, Ge or As, so no metal's line was checked, and none was measured at a lone defect in a bulk crystal. They are of the same bond at a surface, at an interface or in a film, where its strain, screening and charge differ. Our shift was too large in 13 of the 14 where our defect was charged (mostly O–H), and too small in 15 of the 22 where it was neutral. On 6 shifts between two forms of a guest, mostly in heavily doped or implanted samples, r²SCAN's mean miss was 2.55 eV (89%), with every sign right. Most of that miss is from two shifts in SiO₂ between forms of opposite charge, which it made about 2.5 times too large.", "known_error": "In our tests in r²SCAN, a cell about twice as large moved 35 shifts at 16 charged defects by a mean 0.02 eV (1.5% of their mean size) and at most 0.08, and 12 shifts at 6 neutral ones by a mean 0.04 eV (6%) and at most 0.15, at a deep defect in silicon. A cutoff of 600 eV with harder PAW files for the light elements moved 20 shifts by a mean 0.01 eV (0.7%). Like atoms' core levels in the perfect cells differ by up to 0.04 eV, and mostly by under 0.01, so a shift of under 0.1 eV means little. Searching 61 defects again, with three times the random moves, found a lower state at 7 of their 183 stable charges (4%).", "notes": ["In our tests on a few gas molecules, this PAW file for Hf, with its frozen core, made Hf 4f shifts from the HfO₂ molecule's line about 0.3 eV (19%) larger than all-electron ΔSCF's in PySCF."], "lines": [{"line": "Ga 2p", "atom": "Ga1", "which": "the defect's own Ga", "neighbours_in_r²SCAN": "6 O at 2.03 to 2.13 Å", "Bader_charge_in_r²SCAN_e": 1.96, "against": "the line of Ga_In(0) in the same crystal", "shift_eV": {"r²SCAN": 0.34, "HSE06": 0.35, "PBEsol": 0.33}, "agreement_between_methods": "The three methods agree on the sign. They span 0.02 eV, or 6% of their mean size.", "parts_in_r²SCAN_eV": {"initial_state": 0.34, "screening": 0.0}, "alignment_and_images_included_in_r²SCAN_eV": 0.27, "reference_sites_in_r²SCAN": [{"neighbours": "6 O at 2.05 Å", "Bader_charge_e": 1.96}]}, {"line": "Hf 4f", "atom": "Hf2", "which": "the defect's own Hf", "neighbours_in_r²SCAN": "6 O at 2.06 to 2.18 Å", "Bader_charge_in_r²SCAN_e": 2.63, "against": "the line of Hf_In(+1) in the same crystal", "shift_eV": {"r²SCAN": -0.03, "HSE06": -0.03, "PBEsol": -0.02}, "agreement_between_methods": "The three methods agree that it's within 0.1 eV of zero. They span 0.01 eV.", "parts_in_r²SCAN_eV": {"initial_state": -0.02, "screening": -0.01}, "alignment_and_images_included_in_r²SCAN_eV": -0.08, "reference_sites_in_r²SCAN": [{"neighbours": "6 O at 2.06 to 2.17 Å", "Bader_charge_e": 2.63}]}, {"line": "O 1s", "atom": "O9", "which": "the O whose bonds the defect changes most, or one of several such, which is on or near a site of its own, 2.1 Å from the nearest part of the defect", "neighbours_in_r²SCAN": "1 Hf at 2.06 Å, 1 Ga at 2.13 Å and 2 In at 2.28 to 2.29 Å", "Bader_charge_in_r²SCAN_e": -1.32, "against": "the line of O in the perfect crystal", "shift_eV": {"r²SCAN": 0.41, "HSE06": 0.41, "PBEsol": 0.39}, "agreement_between_methods": "The three methods agree on the sign. They span 0.02 eV, or 5% of their mean size.", "parts_in_r²SCAN_eV": {"initial_state": 0.34, "screening": 0.07}, "alignment_and_images_included_in_r²SCAN_eV": 0.21, "reference_sites_in_r²SCAN": [{"neighbours": "4 In at 2.13 to 2.23 Å", "Bader_charge_e": -1.29}]}], "structure_in_r²SCAN": {"shape": "One Ga lies on a 6-fold site of In, with 6 O at 2.03 to 2.13 Å. One Hf lies on a 6-fold site of In, with 6 O at 2.06 to 2.18 Å. Those two atoms are 3.84 Å apart. The site of In that holds Ga is of kind 1 of 2, which has 6 O at 2.18 Å in the perfect crystal. The site of In that holds Hf is of kind 2 of 2, which has 6 O at 2.13 to 2.23 Å in the perfect crystal.", "largest_force_eV_per_Å": 0.03, "triplet_above_the_closed_shell_at_this_structure_and_k_point_eV": 2.34, "nearest_and_most_shifted_atoms": {"columns": "atom, x, y and z (Å from the defect's middle), Bader charge (e), and initial-state shift (eV; Ga 2p, Hf 4f, In 3d and O 1s) from its own site in the perfect crystal, or for one of the defect's own atoms from its reference", "rows": ["Ga1 1.444 -0.003 1.266 +1.96 +0.34", "Hf2 -1.444 0.003 -1.266 +2.63 -0.02", "O3 2.718 -0.859 2.589 -1.29 +0.21", "O4 2.732 1.299 0.391 -1.29 +0.28", "O5 0.563 1.335 2.517 -1.29 +0.30", "O6 2.289 -1.323 -0.035 -1.29 +0.24", "O7 0.090 -1.283 2.112 -1.29 +0.26", "O8 0.043 -0.898 -2.363 -1.32 +0.40", "O9 0.080 0.825 -0.142 -1.32 +0.34", "O10 -2.164 -1.271 0.213 -1.31 +0.50", "O11 -2.140 1.280 -2.767 -1.32 +0.46", "O12 -2.627 1.409 -0.117 -1.33 +0.38", "O13 -2.643 -1.389 -2.441 -1.32 +0.36", "In14 3.935 -2.151 1.233 +1.93 +0.23", "In15 1.453 -2.498 3.413 +1.93 +0.22", "In16 3.586 0.031 -1.247 +1.93 +0.28", "In17 -1.069 2.177 1.295 +1.94 +0.40", "In18 -3.657 0.018 1.267 +1.95 +0.46", "In19 -3.661 0.001 -3.836 +1.94 +0.42", "O20 0.009 3.695 0.289 -1.28 +0.39", "O21 -2.281 0.964 2.663 -1.28 +0.40"]}, "references": {"Ga_In(0)": "One Ga lies on a 6-fold site of In, with 6 O at 2.05 Å. The site of In that holds Ga is of kind 1 of 2, which has 6 O at 2.18 Å in the perfect crystal.", "Hf_In(+1)": "One Hf lies on a 6-fold site of In, with 6 O at 2.06 to 2.17 Å. The site of In that holds Hf is of kind 2 of 2, which has 6 O at 2.13 to 2.23 Å in the perfect crystal."}, "primitive_cell_Å": ["5.0785 5.0785 5.0785", "5.0785 -5.0785 -5.0785", "-5.0785 5.0785 -5.0785"], "supercell_matrix": [[-1, 1, 0], [-1, -1, -2], [-1, -2, -1]], "nearest_image_Å": 14.4}, "run_times": ["r²SCAN relaxation in VASP, with core levels and a triplet's single point, 3 runs (160 atoms): 923 to 1,233 s each on 16 vCPUs (AMD EPYC).", "r²SCAN relaxation of the perfect cell in VASP, with core levels (160 atoms): 517 s on 16 vCPUs (AMD EPYC).", "r²SCAN single point in VASP, and its Bader charges in critic2, 4 runs (160 atoms): 405 to 1,088 s each on 16 vCPUs (AMD EPYC, Intel Xeon).", "r²SCAN single points without a core hole and with each, in VASP, from a semilocal warm-up, 4 runs (160 atoms): 862 to 2,389 s each on 16 vCPUs (AMD EPYC, Intel Xeon).", "HSE06 single point without a core hole, in VASP, from a semilocal warm-up, 4 runs (160 atoms): 2,086 to 2,638 s each on 16 vCPUs (AMD EPYC, Intel Xeon).", "HSE06 single point with a core hole, in VASP, from a semilocal warm-up, 6 runs (160 atoms): 1,771 to 2,971 s each on 16 vCPUs (AMD EPYC, Intel Xeon).", "PBEsol single points without a core hole and with each, in VASP, from a semilocal warm-up, 4 runs (160 atoms): 388 to 1,139 s each on 16 vCPUs (AMD EPYC, Intel Xeon).", "PBEsol single point without a core hole, in VASP, from a semilocal warm-up (160 atoms): 293 s on 16 vCPUs (Intel Xeon)."]}